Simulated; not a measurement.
{"formula": "Ca3Ga2P4", "space_group": "C2/c", "property": "point defect", "of": {"defect": "Mg on Ga's site"}, "method": {"name": "r²SCAN supercell at one k-point, searched from several starting structures in PBEsol, corrected for its size, and set against HSE06's band edges", "program": "VASP 6.6.1, with our DFT code for the band edges and the permittivity, and pydefect 0.10.1 for the correction", "known_error": "Twenty-four acceptors' levels were 0.26 eV from measured ones on average, and mostly too deep; formation energies were 0.5 eV off for Schottky and Frenkel pairs, nearly all in halides, and a like calculation of neutral oxygen vacancies was 0.8 eV off."}, "notes": ["Charges from +1 to −1 were calculated, in a supercell of 54 atoms whose images lie 9.9 Å apart. There, at one mean-value k-point, away from Γ, VASP relaxed seven defect structures with PBEsol, and then, with r²SCAN, the best at each charge that the defect held. A relaxation stops, often at its first step in the second functional, once it is predicted to gain under 4 meV more in the first or 8 meV in the second, and that gain is counted. One that runs out of steps may have up to 50 meV left. The size correction (after Kumagai and Oba) uses a static permittivity of 15 to 24 by axis.", "Only the nearest neighbours are listed, so longer bonds may be left out.", "The remaining notes are on the crystal's structure and ground state.", "The gap in r²SCAN is typically 20 to 30% too narrow, by our tests."], "values": {"host_band_gap_eV": 1.69, "stable_charges": [0, -1], "transition_levels": [{"charges": "0/-1", "above_valence_band_eV": 0.01, "below_conduction_band_eV": 1.67, "kind": "shallow acceptor"}], "formation_energy_with_fermi_level_at_valence_band_top_eV": {"+1": 1.69, "0": 0.93, "-1": 0.94}, "formation_energy_with_fermi_level_in_mid_gap_eV": 0.1, "growth_for_these_energies": {"favours_the_defect": "most", "chemical_potentials_from_elements_at_0_K_eV": {"Mg": -1.22, "Ga": -0.44}, "in_equilibrium_with": ["solid Ca₅Ga₂P₆ (structure by analogy)", "solid CaMg₂P₂ (structure by analogy)"]}}, "structure": {"cell": {"a": 12.619, "b": 9.851, "c": 6.454, "beta": 91.02}, "sites": [["Ca", "4e", 0, 0.1004, 0.25], ["Ca", "8f", 0.1215, 0.3728, 0.9759], ["Ga", "8f", 0.2026, 0.1213, 0.5918], ["P", "8f", 0.1141, 0.3279, 0.4785], ["P", "8f", 0.1539, 0.088, 0.9382]], "relaxed_in": "r²SCAN", "starting_structure": "a calculated one from the Materials Project"}, "ground_state": {"method": "r²SCAN", "program": "our DFT code", "energy_above_hull_meV_per_atom": 0, "magnetic_order": "none"}, "notes_on_the_results": {"notes": ["Aligned by the mean electrostatic potential, HSE06's valence-band top lies 0.22 eV below r²SCAN's, and its conduction-band bottom 0.15 eV above r²SCAN's, whose gap is 1.31 eV with the supercell's settings. Unless it is said below, a deep level stays put while those edges move, so its depth changes by that edge's shift.", "The level (0/−1) is shallow: no deeper state of its hole was found by a search that began in PBEsol, and a hydrogen-like model with a calculated band mass of 0.35 free-electron masses binds it by roughly 0.014 eV. No positive state was found to be stable in the gap (though the crossing (+1/−1) lies only 0.38 eV inside the valence band).", "At a charge of −1, it has 4 P at 2.46 to 2.53 Å and 1 Ga at 2.95 Å, where Ga had 4 P at 2.35 to 2.43 Å and 1 Ga at 3.05 Å.", "At a charge of +1 it or the atoms near it can rearrange, but the best such structure that was found misses being stable by 0.76 eV where it comes nearest: it has 4 P at 2.39 to 2.51 Å and 1 Ga at 2.67 Å, where Ga had 4 P at 2.35 to 2.43 Å, and lies 0.5 Å off the site.", "With the Fermi level less than 0.75 eV below the conduction-band bottom its energy is below zero, so it would form until it had pushed the Fermi level back."]}, "run_times": {"this_property": ["Our DFT code, r²SCAN single point (18 atoms, 24 k-points): 9 s on 4 vCPUs (AMD EPYC).", "Our DFT code, HSE06 single point with band energies (18 atoms, 50 k-points, bands at 3 k-points): 3.1 min on 32 vCPUs (AMD EPYC).", "Our DFT code, r²SCAN single point with band energies (18 atoms, 50 k-points, bands at 4 k-points): 15 s on 4 vCPUs (AMD EPYC).", "Our DFT code, r²SCAN DFPT Γ-point phonons, permittivity and Born charges with their ground state (18 atoms, 72 k-points, further k-points of its own for the field's response): 3.2 min on 16 vCPUs (AMD EPYC).", "pydefect, finite-size charge corrections, 6 runs: 2 to 3 s each on 4 vCPUs (Intel Xeon), summing to 13 s.", "Its runs, timed or not, include those on the perfect crystal, and any on an element, but not those behind its hull of competing phases."]}}